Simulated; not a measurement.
{"formula": "SrCrC", "space_group": "P4/nmm", "property": "plasma frequency and Fermi velocity", "method": {"name": "r²SCAN+rVV10", "program": "The DFT code and BoltzTraP2 26.3.1", "known_error": "In our tests on 28 metals, its plasma frequencies missed the measured ones by 13% in the median and were mostly too high, most of all in the magnets Fe and FeSn, at 1.7 and 2.6 times the measured."}, "notes": ["BoltzTraP2 interpolated the bands from 3861 irreducible k-points. The sums over the Fermi surface are at 300 K, without spin–orbit coupling. The plasma frequency is Drude's, unscreened. All electrons are taken to have one mean free path λ, which isn't calculated. Correlations that make electrons heavier are left out.", "These are the figures of the magnetic order that is given, and can change much with that order.", "The remaining notes are on the crystal's structure and ground state.", "r²SCAN puts the magnetic metals Cr, Fe and Co too low in energy beside many of their compounds, so one that has been made can seem unstable, most of all where that element is among its competing phases.", "r²SCAN+rVV10 can give a metal moments that are too large, or that the real one lacks, and can choose the wrong order."], "structure": {"origin_choice": 2, "cell": {"a": 3.664, "c": 8.831}, "sites": [["Sr", "2c", 0.25, 0.25, 0.2975], ["Cr", "2a", 0.75, 0.25, 0], ["C", "2c", 0.25, 0.25, 0.9047]], "relaxed_in": "r²SCAN+rVV10", "starting_structure": "a calculated one from the Alexandria database"}, "values": {"plasma_frequency_eV": 2.18, "rms_fermi_velocity_1e5_m_per_s": 3.09, "resistivity_times_mean_free_path_1e-16_ohm_m2": 33.4, "lowest_plasma_frequency_eV": 0.68, "highest_plasma_frequency_eV": 2.63, "resistivity_times_mean_free_path_along_best_axis_1e-16_ohm_m2": 23.4, "resistivity_times_mean_free_path_along_worst_axis_1e-16_ohm_m2": 233}, "ground_state": {"method": "r²SCAN+rVV10", "program": "dft", "energy_above_hull_meV_per_atom": 135, "magnetic_order": "antiferromagnetic"}, "notes_on_the_results": {"notes": ["The plasma frequency is 2.63 eV in the ab plane and 0.68 along c, with a root mean square of 2.18. On their own k-mesh, these sums have 0.38 states per eV and atom at the Fermi level.", "The resistivity times λ is 23.4 × 10⁻¹⁶ Ω m² in the ab plane and 233 along c, with a harmonic mean of 33.4."]}, "run_times": {"this_property": ["r²SCAN+rVV10 single point with band energies, 16 runs (12 atoms, 392 k-points, spin-polarised): from 12 s (bands at 45 k-points) to 97 s (bands at 772 k-points) on 16 vCPUs, summing to 14 min.", "BoltzTraP2, band interpolation and Boltzmann transport, 5 runs (12 atoms, 16 bands): from 3 s (45 irreducible k-points) to 16 s (1,444 irreducible k-points) on 4 vCPUs (AMD EPYC), summing to 34 s.", "BoltzTraP2, band interpolation and Boltzmann transport (12 atoms, 16 bands, 3,861 irreducible k-points): 1.7 min on 32 vCPUs (AMD EPYC).", "Together these used 4.7 vCPU-hours."]}}